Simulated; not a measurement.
{"formula": "Sr2ScGaTe5", "space_group": "Cmc2_1", "property": "Bader charges", "method": {"name": "r²SCAN+rVV10, with Bader's analysis of the density", "program": "our DFT code", "known_error": "In our tests on over 100 crystals, our DFT code's and VASP's mean charges of an element differed by 0.01 e in the median, and by about 0.3 e at most, in perchlorates, where our DFT code's match a calculation with all the electrons."}, "notes": ["Sites are numbered by element in the order of the structure's list, and are given only where an element's atoms differ by 0.05 e or more.", "A Bader charge is not an oxidation state: in a salt it's usually smaller, and in an alloy it also counts how the atoms share the space.", "Our own script averages the atoms' charges, and gives any maximum of the density on a bond between two like atoms of a non-metal or metalloid to those atoms.", "The values leave out spin–orbit coupling.", "The remaining notes are on the crystal's structure and ground state.", "Without spin–orbit coupling, a narrow gap in r²SCAN+rVV10 of a compound of Sb, Te, Hg or Tl can be too wide as well as too narrow.", "With spin–orbit coupling a gap in r²SCAN+rVV10 is usually too narrow, so it needn't be nearer the real one than the gap without."], "values": {"mean_charges_e": {"Sr": 1.49, "Sc": 1.71, "Ga": 0.67, "Te": -1.07}, "charges_of_unlike_sites_e": {"Te1": -0.7, "Te2": -1.26, "Te3": -1.09, "Te4": -1.32, "Te5": -0.99}, "mean_basin_volumes_Å3": {"Sr": 20.5, "Sc": 12.1, "Ga": 17.3, "Te": 43.2}}, "structure": {"cell": {"a": 4.292, "b": 19.579, "c": 13.624}, "sites": [["Sr", "4a", 0, 0.1202, 0], ["Sr", "4a", 0, 0.1281, 0.3635], ["Sc", "4a", 0, 0.207, 0.6594], ["Ga", "4a", 0, 0.4388, 0.2514], ["Te", "4a", 0, 0.0488, 0.6376], ["Te", "4a", 0, 0.2923, 0.0162], ["Te", "4a", 0, 0.3093, 0.313], ["Te", "4a", 0, 0.3523, 0.6796], ["Te", "4a", 0, 0.4983, 0.9162]], "relaxed_in": "r²SCAN+rVV10", "starting_structure": "a calculated one from the Alexandria database"}, "ground_state": {"method": "r²SCAN+rVV10", "program": "our DFT code", "energy_above_hull_meV_per_atom": 16, "magnetic_order": "none"}, "run_times": {"this_property": ["Our DFT code, r²SCAN+rVV10 single point with Bader charges (18 atoms, 80 k-points): 33 s on 16 vCPUs (AMD EPYC)."]}}